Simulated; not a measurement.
{"step": "CCCC* → 2 C2*", "face": "Rh(211)", "about": "Part of a survey of atoms and small clusters of C, B, Si and P, some with N or O, which a precursor or co-reactant might leave in the thermal atomic layer deposition of Rh on itself. The slab was cut from the crystal at rev-vdW-DF2's lattice (a = 3.811 Å), and is 8.4 Å thick, with its lowest 50% of atoms held. It has (111) terraces three atoms wide, between (100) steps. In rev-vdW-DF2's tests of this slab with Cl, CO and an adatom, a finer k-mesh than the energies' moved an energy of adsorption by up to 0.02 eV (1.3%), a wider cell (where the site was the same) by 0.006 eV (0.4%), and more held layers by 0.03 eV (1.7%), where the percentages are of those energies' mean size. The clean slab has no moment in rev-vdW-DF2, but r²SCAN+rVV10 has a magnetic state that is 2 meV an atom lower, which isn't used.", "method": "Plane-wave PAW DFT in our DFT code. rev-vdW-DF2 made the structures and vibrations, from starts that learned potentials proposed, and r²SCAN+rVV10, optB88-vdW and RPBE are single points on those structures. optB88-vdW is close kin to rev-vdW-DF2, so their agreement shows little, and RPBE has no dispersion, so it binds large fragments too weakly. A star marks what is adsorbed. Each fragment is alone in its cell on a clean face, where a film that grows is crowded and rough. Energies are electronic, with no zero-point energy unless they say so. The slab is Rh72, with its lowest 36 atoms held, in a cell of 1.07 nm² by 22.5 Å, with a dipole correction. Its k-mesh is 2×2 shifted for structures and 3×3 for energies, which are extrapolated from a Gaussian smearing of 0.2 eV. Each energy had a search for lower electronic states. rev-vdW-DF2's also tested for a magnet, and the other methods have spin only where it found one. Wavenumbers are with the slab held still, so by the reduced mass the stretch of a bond to one of its atoms is too low, by up to about half where that atom is much the lighter. Reactants and products are each at their lowest found, and apart, from runs that aren't among those timed here. Atoms count as bonded within 1.22 times the sum of their covalent radii plus 0.1 Å, and hollows of different stacking aren't told apart.", "search": "The learned potential PET-MAD began 18 scans and 40 guesses with the bonds half made, and refined the lowest, which it also tried at 24 other places. Another learned potential climbed from 32 copies of the lowest tops. DFT tried 2 of the lowest paths, and a lower one may exist. Moves between sites and conformers are taken to be faster than the step. One calculator jumped between all these structures, which is the likely cause of any warning on its trajectory's energy.", "known_errors": ["Against 15 barriers of small molecules on Ru, Rh, Ir and NiAl, derived from measurements (three are those of functionals that match molecular beams, one of them RPBE), the mean absolute error was 0.41 eV (46% of the mean size) in rev-vdW-DF2, 0.50 (55%) in r²SCAN+rVV10, 0.35 (39%) in optB88-vdW and 0.16 (18%) in RPBE. On average rev-vdW-DF2 put the 7 from the gas 0.56 eV (77%) too low, the 5 splittings on the surface 0.29 eV (31%) too low and the 3 recombinations 0.28 eV (22%) too high. In rev-vdW-DF2, 29 differences between them of over 0.2 eV (0.87 on average) were 58% off, and 86% had the right sign. So rev-vdW-DF2 missed our pass mark (0.2 eV and 25%, with differences under 50% off and 85% right in sign). RPBE met it. Trends between faces are barely tested. No measured case had a halogen, a precursor or a large ligand, or was on Mo or a silicide.", "No measured case had B, Si, P, a bare cluster or a C–C scission, and the error in an energy of formation grows with each atom.", "A random 162 steps were searched again on PET-MAD alone, about three times as hard and from another seed. In rev-vdW-DF2 its top was over 0.1 eV lower (about 14% of a typical barrier) in 24, and that much higher in 11. Only 10 of the lower ones were converged saddles that lead to the products, and those were at most 0.5 eV lower.", "As a test of the program alone, VASP made r²SCAN+rVV10 single points on the same structures for 1099 steps of smaller fragments without spin. Its barriers differed from our DFT code's by a mean 0.004 eV (0.6% of their mean size), and by at most 0.03."], "outcome": "The top is a saddle that was converged on DFT's forces, with a negative curvature along its mode. DFT relaxations from its two sides gave the structures before and after it. Those could stop at 0.05 eV/Å, so either may be a shelf and no true minimum.", "top_above_the_reactants_eV": {"rev-vdW-DF2": 0.73, "r²SCAN+rVV10": 0.7, "optB88-vdW": 0.72, "RPBE": 0.75, "range": "0.05 eV, 7% of their mean size (0.03 eV without RPBE)"}, "reaction_energy_eV": {"rev-vdW-DF2": -0.71, "r²SCAN+rVV10": -0.86, "optB88-vdW": -0.75, "RPBE": -0.75, "range": "0.15 eV, 20% of their mean size (0.15 eV without RPBE)", "signs": "agree"}, "rates": {"about": "By transition-state theory, at kT/h over the highest in free energy of the top and the two sides, with no tunnelling, diffusion or count of equivalent paths. Where two fragments meet, a constant is per site, and is to be multiplied by both coverages. The adsorbate's atoms vibrate harmonically on a rigid slab, with imaginary modes and those under 50 cm⁻¹ raised to that, which understates the entropy of what is loosely bound.", "°C": [200, 300, 400], "forward": {"rev-vdW-DF2_zero_point_change_to_the_top_eV": -0.06, "rev-vdW-DF2_prefactor_over_the_top_at_300_°C_per_s": "1.7e+13", "log10_rate_constant_per_s": {"rev-vdW-DF2": [6.0, 7.3, 8.2], "r²SCAN+rVV10": [6.3, 7.6, 8.5], "optB88-vdW": [6.1, 7.4, 8.3], "RPBE": [5.8, 7.2, 8.1], "range": [0.5, 0.4, 0.4], "range_without_RPBE": [0.3, 0.3, 0.3]}}, "backward": {"rev-vdW-DF2_zero_point_change_to_the_top_eV": -0.03, "rev-vdW-DF2_prefactor_over_the_top_at_300_°C_per_s": "1.1e+13", "log10_rate_constant_per_s": {"rev-vdW-DF2": [-1.9, 0.7, 2.6], "r²SCAN+rVV10": [-3.2, -0.3, 1.7], "optB88-vdW": [-2.3, 0.4, 2.3], "RPBE": [-2.6, 0.2, 2.1], "range": [1.3, 1.0, 0.9], "range_without_RPBE": [1.3, 1.0, 0.9]}}}, "in_rev-vdW-DF2": {"apart": {"CCCC*": "C to 4 Rh (×2); C to 2 Rh (×2)", "C2*": "C to 2 Rh; C to 3 Rh"}, "along_the_path": {"before": {"eV_against_the_top_on_the_structures_mesh": -0.73, "parting_C2–C3_Å": 1.47, "bonded": "C to 4 Rh (×2); C to 2 Rh (×2)"}, "top": {"eV_against_the_top_on_the_structures_mesh": 0.0, "parting_C2–C3_Å": 2.0, "bonded": "C to 4 Rh (×2); C to 3 Rh (×2)"}, "after": {"eV_against_the_top_on_the_structures_mesh": -0.99, "parting_C2–C3_Å": 2.94, "bonded": "C to 3 Rh (×4)"}}, "at_the_top": {"bonds_to_the_slab_Å": {"C1–Rh(s)": [1.98, 2.06, 2.32, 2.47], "C2–Rh(s)": [1.97, 2.12, 2.48], "C3–Rh(s)": [1.97, 2.12, 2.48], "C4–Rh(s)": [1.98, 2.06, 2.32, 2.47]}, "own_bonds_Å": {"C1–C2": 1.38, "C3–C4": 1.38}, "bader_charge_e": -1.16, "bader_charges_e": {"C1": -0.33, "C2": -0.25, "C3": -0.25, "C4": -0.33}, "work_function_eV": {"clean": 5.15, "with_it": 5.35}, "d_band_centre_of_the_bonded_atoms_when_clean_eV": -1.77, "largest_move_of_a_slab_atom_Å": 0.14, "wavenumbers_cm-1": "544i 178 260 310 368 384 396 423 532 581 1226 1230", "structure_Å": "C1 0.00 0.00 0.40; C2 1.16 0.75 0.33; C3 2.71 -0.52 0.33; C4 2.21 -1.81 0.40; Rh(s) 1.60 -0.30 -1.46; Rh(s) -0.52 1.40 -1.37; Rh(s) -1.92 -0.34 0.07; Rh(s) 0.19 -2.03 0.09; Rh(s) 1.93 2.30 -0.59; Rh(s) 3.69 -2.03 -1.37; Rh(s) 4.08 0.55 -0.59; Rh(s) 2.26 -3.76 0.07"}}, "run_times": ["a search for a fragment's poses with the learned potential PET-MAD (76 atoms): 380 s on 16 vCPUs (Intel Xeon).", "a search for a step's saddles with the learned potential PET-MAD (76 atoms): 328 s on 16 vCPUs (Intel Xeon).", "rev-vdW-DF2 search for a saddle and its ends in our DFT code, with the learned potential PET-MAD choosing the steps (76 atoms): 640 s on 16 vCPUs (Intel Xeon).", "rev-vdW-DF2 relaxation of a slab in our DFT code (72 atoms): 34 s on 16 vCPUs (AMD EPYC).", "rev-vdW-DF2 single point on a slab in our DFT code, with a search for lower electronic states, 3 runs (72 to 76 atoms): 15 to 422 s each on 16 vCPUs (AMD EPYC).", "r²SCAN+rVV10 single point on a slab in our DFT code, with a search for lower electronic states, 2 runs (72 to 76 atoms): 139 to 380 s each on 16 vCPUs (AMD EPYC, Intel Xeon).", "optB88-vdW single point on a slab in our DFT code, with a search for lower electronic states, 2 runs (72 to 76 atoms): 33 to 69 s each on 16 vCPUs (AMD EPYC).", "RPBE single point on a slab in our DFT code, with a search for lower electronic states, 2 runs (72 to 76 atoms): 38 to 121 s each on 16 vCPUs (AMD EPYC, Intel Xeon).", "searches for saddles and their ends with a learned potential, and not DFT (76 atoms): 18 s on one shared H100.", "rev-vdW-DF2 force constants of an adsorbate by finite differences in our DFT code (76 atoms): 731 s on 16 vCPUs (Intel Xeon)."]}